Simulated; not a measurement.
{"formula": "Cu2InAlS4", "space_group": "I-42m", "property": "surface energy and band edges", "of": {"face": "(1 0 0)", "termination": "2 S, with Cu2InAl at 1.26 Å beneath it as cut"}, "method": {"name": "r²SCAN on a slab, with HSE06 for the band edges that are marked so", "program": "dft", "known_error": "In our tests on ten faces, ionisation energies were on average 0.4 eV off in HSE06 and 0.8 in r²SCAN, and up to 1.1 and 1.7 too low (MgO), and seven faces' affinities 0.3 and 0.4 eV off on average, and up to 0.9 and 1.2; the surface energy is untested."}, "notes": ["The band edges are the crystal's own, and leave out the face's states in the gap.", "The cut parts a slightly buckled plane of atoms, and a face that ends in the whole plane can have very different values.", "The cut breaks 6.9 Cu–S (2.31 Å) and 6.9 In–S (2.49 Å) bonds per nm², for the two new faces together.", "The slab is bare and stoichiometric. A learned potential (PET-OMat) chose its cut and starting positions, from which r²SCAN relaxed it, with its middle held. A reconstruction may have been missed.", "The remaining notes are on the crystal's structure and ground state.", "r²SCAN puts Cu's and Ag's filled d levels too high, so such a compound's gap is typically 0.6 to 1.1 eV too narrow, and can close."], "values": {"surface_energy_J_per_m2": 0.96, "ionisation_energy_eV": 4.69, "electron_affinity_eV": 3.8, "ionisation_energy_hse06_eV": 5.21, "electron_affinity_hse06_eV": 3.45, "gap_at_face_eV": 0.53, "empty_surface_states_below_conduction_bottom_eV": 0.36, "tensile_surface_stress_averaged_over_directions_N_per_m": 1.0, "outer_atoms_move_out_from_slab_middle_A": {"S": -0.1}}, "structure": {"cell": {"a": 5.416, "c": 10.739}, "sites": [["Cu", "4d", 0, 0.5, 0.25], ["In", "2a", 0, 0, 0], ["Al", "2b", 0, 0, 0.5], ["S", "8i", 0.2325, 0.2325, 0.3689]], "relaxed_in": "r²SCAN", "starting_structure": "a calculated one from the Alexandria database", "slab": {"atoms": 48, "thickness_A": 16.2, "surface_cell": {"a": 5.42, "b": 10.74, "gamma": 90.0}}}, "ground_state": {"method": "r²SCAN", "program": "dft", "energy_above_hull_meV_per_atom": 4, "magnetic_order": "none"}, "notes_on_the_results": {"notes": ["Relaxing forms new S–S bonds of 2.27 Å."]}, "run_times": {"this_property": ["The learned potential PET-OMat, first guess at the structure, which DFT may not use (8 atoms): 8 s on 4 vCPUs (AMD EPYC).", "The learned potential PET-OMat, screening and relaxations of candidate slabs, 3 runs (at most 128 atoms): from 52 s (1 face) to 5.0 min (13 faces) on 16 vCPUs, summing to 7.2 min.", "r²SCAN relaxation in a fixed cell, 6 runs (cell with vacuum): from 17 s (32 atoms, 25 k-points, 2 steps) to 82 s (72 atoms, 10 k-points, 6 steps) on 16 vCPUs (AMD EPYC), summing to 3.9 min.", "r²SCAN single point, 6 runs: from 18 s (8 atoms, 252 k-points) to 47 s (24 atoms, 36 k-points, cell with vacuum) on 4 vCPUs (AMD EPYC), summing to 2.6 min.", "r²SCAN single point, 6 runs (cell with vacuum): from 19 s (32 atoms, 18 k-points) to 81 s (72 atoms, 12 k-points) on 16 vCPUs (AMD EPYC), summing to 4.0 min.", "r²SCAN single point with band energies, 3 runs (cell with vacuum): from 38 s (32 atoms, 36 k-points, bands at 28 k-points) to 2.7 min (72 atoms, 12 k-points, bands at 18 k-points) on 16 vCPUs, summing to 5.1 min.", "r²SCAN single point with band energies, 2 runs (8 atoms, bands at 1 k-point): 7 s (5×5×5 k-mesh) and 7 s (147 k-points) on 4 vCPUs (AMD EPYC).", "HSE06 single point with band energies (8 atoms, 5×5×5 k-mesh, bands at 1 k-point): 26 s on 16 vCPUs (AMD EPYC).", "HSE06 single point, 3 runs (cell with vacuum): from 3.3 min (24 atoms, 9 k-points) to 2.0 h (48 atoms, 6 k-points) on 16 vCPUs (AMD EPYC), summing to 2.2 h.", "Together these used 41 vCPU-hours.", "These runs were for 3 cuts of its faces together."]}}